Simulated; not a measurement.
{"formula": "ZrPt2Cu", "space_group": "Pmmn", "property": "relaxed structure and formation energy", "method": {"name": "r²SCAN", "program": "our DFT code", "known_error": "On alloys and other crystals with few anions or none in our tests, it missed measured formation enthalpies by 0.05 eV per atom and volumes by 1.5% on average. Its competing phases and elements may have used one too. Put on one zero, their energies agreed within 0.13 meV per atom in nine of ten, but about one magnetic run in fifty ended in another state."}, "notes": ["A learned potential took the relaxation's first steps, and DFT finished it. No distortion of lower symmetry was looked for, except any that an order of spins or orbitals brings, so the crystal may be unstable against one.", "The values with spin–orbit coupling rest on a further run, with no atom moved. All the others leave it out. In our tests on six compounds, our DFT code and VASP differed by 0.01 eV per atom on average in the coupling's effect on the formation energy.", "The hull is built from a list of measured and predicted phases of these elements, in the same method. Most of those were relaxed by a learned potential and then loosely by DFT, which in a few left the potential's cell as it was.", "In our tests the cohesive energies of 22 transition metals missed by 0.4 eV per atom on average, and a compound carries its elements' errors in proportion.", "The states at the Fermi level are averaged over about 0.1 eV.", "The formation energy is relative to ω-Zr (lower in r²SCAN than its usual form), fcc Pt and fcc Cu.", "Our list of phases has no other structure of this formula, so none was compared."], "structure": {"origin_choice": 2, "cell": {"a": 4.59, "b": 5.587, "c": 4.903}, "sites": [["Zr", "2a", 0.25, 0.25, 0.1586], ["Pt", "4e", 0.25, 0.001, 0.677], ["Cu", "2b", 0.25, 0.75, 0.1926]], "relaxed_in": "r²SCAN", "before_relaxation": {"source": "a calculated one from the Alexandria database", "space_group": "Pmmn", "origin_choice": 2, "cell": {"a": 4.625, "b": 5.637, "c": 4.951}, "sites": [["Zr", "2a", 0.25, 0.25, 0.159], ["Pt", "4e", 0.25, 0.001, 0.6767], ["Cu", "2b", 0.25, 0.75, 0.1901]]}}, "values": {"formation_energy_eV_per_atom": -0.899, "energy_above_hull_meV_per_atom": 0, "cohesive_energy_eV_per_atom": 6.13, "band_gap_eV": 0.0, "states_at_fermi_level_per_eV_per_atom": 0.35, "unenhanced_sommerfeld_coefficient_mJ_per_K2_per_mol_of_atoms": 0.83, "density_g_per_cm3": 14.4, "volume_Å3_per_atom": 15.71, "magnetic_order": "none", "formation_energy_with_spin_orbit_eV_per_atom": -0.876, "band_gap_with_spin_orbit_eV": 0.0, "states_at_fermi_level_with_spin_orbit_per_eV_per_atom": 0.36, "dimensions_of_bonding": 3, "is_polar": false, "nearest_neighbours_Å": {"Zr–Pt": 2.74, "Pt–Cu": 2.76}, "neighbours": {"Zr": "8 Pt (2 at 2.74, 4 at 2.81 and 2 at 2.90 Å) and 4 Cu (2 at 2.80 and 2 at 2.87 Å) [anticuboctahedron]", "Pt": "4 Zr (1 at 2.74, 2 at 2.81 and 1 at 2.90 Å), 4 Cu (3 at 2.76 and 1 at 2.89 Å) and 4 Pt (1 at 2.78, 1 at 2.80 and 2 at 2.88 Å) [anticuboctahedron]", "Cu": "8 Pt (6 at 2.76 and 2 at 2.89 Å) and 4 Zr (2 at 2.80 and 2 at 2.87 Å) [anticuboctahedron]"}, "shortest_distances_of_other_pairs_Å": {"Zr–Zr": 3.94}, "lowest_mixture_of_other_formulas": [{"formula": "ZrPt3", "space_group": "P6_3/mmc", "share_of_atoms": 0.432, "formation_energy_eV_per_atom": -1.119, "structure_is_from": "the Materials Project"}, {"formula": "ZrPtCu4", "space_group": "F-43m", "share_of_atoms": 0.375, "formation_energy_eV_per_atom": -0.433, "structure_is_from": "Alexandria"}, {"formula": "Zr7Pt10", "space_group": "Cmce", "share_of_atoms": 0.193, "formation_energy_eV_per_atom": -1.187, "structure_is_from": "the Materials Project"}], "energy_above_that_mixture_meV_per_atom": -24}, "notes_on_the_results": {"notes": ["The relaxed crystal is itself among the listed phases, one from Alexandria.", "No lower state came from starting with parallel spins."]}, "run_times": {"relaxation_and_ground_state": ["The learned potential PET-MAD, first guess at the structure, which DFT may not use (8 atoms): 15 s on 4 vCPUs (AMD EPYC).", "Our DFT code, r²SCAN single point, 5 runs (8 atoms): from 12 s (280 k-points, light settings) to 24 s (720 k-points) on 4 vCPUs (AMD EPYC), summing to 87 s.", "Our DFT code, r²SCAN relaxation (8 atoms, 300 k-points, 5 steps): 10 s on 16 vCPUs (AMD EPYC).", "Our DFT code, r²SCAN single point with band energies (8 atoms, 360 k-points, bands at 305 k-points): 11 s on 16 vCPUs (AMD EPYC).", "Our DFT code, r²SCAN single point with density of states (8 atoms, 192 k-points, 1,536-point k-mesh for the density of states): 9 s on 16 vCPUs (AMD EPYC).", "Our DFT code, r²SCAN+SOC single point with density of states (8 atoms, 192 k-points, 1,536-point k-mesh for the density of states): 32 s on 16 vCPUs (AMD EPYC).", "Together these used 23 vCPU-minutes."]}}